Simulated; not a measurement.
{"material": "amorphous SiO₂/largely crystalline HfO₂ with an oxide layer of 50% In and 50% Sr", "family": "dipole layers between amorphous silica and largely crystalline hafnia", "design": {"dopant": "Sr", "codopant": "In", "share": 50}, "added_cations_1e14_per_cm2": {"In": 3.63, "Sr": 3.63}, "method": "Learned potentials made this structure. NEP89 quenched the two films, and PET-MAD relaxed them, and then, with every mass set to 25 u, melted the middle of the stack at 5000 K, held it at 3200 K for 4.5 ps, cooled it to 1400 K in 9 ps and then to 100 K, and relaxed it. r²SCAN at 500 eV (PAW, Γ point, dipole correction) then relaxed it for up to 12 steps, towards 0.12 eV/Å. Atoms tagged 0 stayed where the potentials put them, and those tagged 2 moved as one body. The undoped stacks' and crystalline oxides' values were calculated beforehand in the DFT code, with the same PAW files. A threshold shift is the vacuum step of a blank, which is the same stack with a layer of HfO₂, less this stack's.", "check_against_measurements": "This method missed its check: for six elements, differences between mean shifts were 0.32 V off, where 0.25 was allowed and predicting no change gives 0.44. That supports a large change's direction, and not its size. The other quantities are unchecked. No measured shift was compared for In. Measured with Sr alone, in other stacks: the most negative of five caps of unknown dose (Kirsch et al., Applied Physics Letters, 2008), whose shifts were 0.25 to 0.6 V in size (Sivasubramani et al., VLSI Symposium 2007).", "limits": "There is no silicon channel, gate metal or fixed charge, and the layer was put at the interface by hand. The potentials have no explicit long-range electrostatics. PET-MAD's energies favour large dipoles more than r²SCAN's do, so it probably exaggerates differences between layers. The slab's free faces can set its gap. The melt's height is fixed by an assumed volume for each oxide, which the added thickness mostly repeats.", "note": "This is one small glass. Its step scatters from glass to glass by 0.6 to 1.2 V, depending on the layer, so only the mean of many is a prediction. A state's shares are as the DFT code divides it among the atoms, and another division would give other shares.", "zero_of_the_shifts": "The blank only adds HfO₂ to HfO₂, which should shift nothing, yet its vacuum step lies 0.26 ± 0.05 V from that of the stack with no layer, for an unknown cause. So the zero of these shifts is unsure by about that much, and those from the blank were mostly more negative than the measured ones.", "threshold_shift_of_all_cells_V": {"mean": -0.814, "standard_error": 0.07, "cells": 127, "mean_from_the_stack_with_no_layer": -0.549}, "r2SCAN": {"vacuum_step_hafnia_less_silica_eV": -0.798, "slab_gap_eV": 2.342, "highest_filled_state_shares": {"O": 0.95, "Si": 0.0, "Hf": 0.04, "In": 0.0, "Sr": 0.0}, "lowest_empty_state_shares": {"O": 0.47, "Si": 0.0, "Hf": 0.06, "In": 0.47, "Sr": 0.0}, "threshold_shift_V": -0.862, "largest_force_left_eV_per_angstrom": 0.05, "dopants": {"In": {"effective_coordination_number": 4.14, "oxygen_bond_angstrom": 2.084, "share_of_its_oxygens_on_Si": 0.44, "share_of_its_oxygens_on_Hf": 0.56}, "Sr": {"effective_coordination_number": 5.83, "oxygen_bond_angstrom": 2.575, "share_of_its_oxygens_on_Si": 0.27, "share_of_its_oxygens_on_Hf": 0.73}}, "Si_O_Si_bridges": 45, "oxygens_on_one_Si": 6, "O_O_bonds": 0}, "structure_from_the_learned_potentials": {"cell_angstrom": [10.5, 10.5, 29.0], "elements": "O O O O O O Si O O O O Si O Si O O O O O O Si Si O O O Si O O Si Si O O Si O O O Si Si O O O Si O Si O Si O O O O O Si Si Si O O Si Si O Si O Si O Si O O O Si O O O Si O Hf Hf O O Hf O Hf Hf O O Hf O O Hf O O O O O Hf Hf Hf O O O O O O Hf O Hf O O O Hf O Hf O Hf Hf Hf O O Hf O O O O O O Hf O O O O O O O O Hf O O O Hf Hf O O Hf Hf O O In In O O Sr In O O In O Sr O O O Sr Sr O O", "tags": "011100101001001010101011100101000010110010110100011001110010010011011101122211221122222221111111222122221222111221111121211112221121122121222111111111111111111111", "positions_angstrom": [[5.513, 0.102, 5.487], [9.776, 0.593, 9.787], [2.241, 5.482, 12.784], [5.974, 7.232, 10.452], [1.048, 9.253, 6.251], [4.401, 6.578, 8.375], [4.323, 3.415, 9.636], [0.268, 1.223, 5.446], [4.277, 1.988, 10.46], [9.171, 1.807, 7.432], [7.974, 6.078, 5.318], [4.072, 1.498, 11.999], [6.774, 4.021, 6.296], [9.333, 6.546, 8.06], [7.519, 1.378, 12.155], [2.059, 8.61, 8.564], [9.78, 8.864, 11.188], [5.366, 3.629, 8.378], [9.348, 6.724, 9.658], [2.837, 3.448, 8.938], [4.983, 7.783, 9.296], [8.251, 4.642, 6.096], [4.584, 4.469, 10.901], [8.029, 6.97, 11.95], [5.084, 0.251, 12.164], [6.03, 10.327, 8.501], [4.247, 4.987, 6.333], [6.528, 0.271, 9.933], [10.263, 1.562, 8.584], [2.378, 8.724, 10.119], [8.074, 7.434, 7.505], [4.642, 2.486, 6.079], [9.298, 1.867, 5.812], [9.106, 3.44, 5.374], [1.595, 10.025, 10.63], [2.879, 0.58, 5.986], [6.596, 0.272, 11.525], [1.427, 6.056, 11.568], [4.71, 0.629, 7.96], [7.489, 8.835, 5.391], [2.674, 1.096, 12.657], [4.408, 0.924, 6.37], [4.658, 5.138, 13.764], [1.212, 1.868, 12.642], [7.22, 0.104, 7.448], [5.114, 4.292, 12.467], [5.75, 8.758, 8.264], [9.016, 5.047, 7.486], [2.831, 7.26, 6.43], [0.073, 0.74, 12.289], [1.977, 7.477, 11.027], [1.318, 0.357, 6.366], [1.547, 7.996, 7.157], [1.484, 3.584, 9.898], [6.718, 4.205, 12.574], [1.327, 5.148, 10.228], [7.268, 7.373, 6.071], [4.265, 6.544, 6.753], [7.109, 9.288, 11.984], [5.257, 3.793, 6.765], [1.049, 0.831, 7.903], [6.603, 7.734, 11.832], [5.643, 7.14, 6.111], [7.098, 10.354, 5.836], [1.474, 2.829, 11.333], [3.996, 8.761, 10.152], [0.276, 7.023, 7.439], [0.027, 10.294, 10.985], [5.799, 7.525, 13.214], [0.215, 3.024, 9.094], [8.124, 0.929, 5.174], [9.424, 7.285, 11.162], [7.566, 4.115, 18.004], [0.503, 1.868, 23.395], [0.504, 7.123, 23.394], [5.756, 3.021, 23.817], [7.562, 3.492, 15.306], [1.792, 6.825, 17.438], [9.258, 8.273, 23.818], [9.255, 9.708, 22.29], [9.31, 9.073, 16.733], [9.192, 9.835, 20.18], [2.249, 8.27, 23.82], [7.503, 7.124, 23.399], [7.503, 0.619, 21.809], [4.003, 0.619, 21.807], [2.254, 4.457, 22.297], [5.754, 8.272, 23.826], [9.254, 5.83, 23.767], [5.81, 4.327, 20.229], [1.676, 1.956, 19.399], [2.667, 8.73, 17.326], [3.764, 8.954, 19.119], [6.07, 4.113, 16.759], [4.718, 0.492, 16.298], [0.775, 3.385, 17.201], [7.507, 3.345, 22.002], [4.004, 5.87, 21.812], [0.507, 5.862, 21.814], [4.972, 2.486, 16.226], [0.505, 3.336, 22.005], [4.003, 7.121, 23.398], [5.751, 0.581, 23.764], [2.253, 9.706, 22.288], [7.928, 8.129, 15.464], [0.504, 8.586, 21.995], [2.256, 5.828, 23.768], [5.755, 4.461, 22.293], [0.861, 2.565, 14.024], [0.434, 0.448, 19.622], [4.34, 0.174, 18.195], [5.753, 9.709, 22.294], [9.258, 4.459, 22.296], [7.338, 10.393, 19.533], [5.258, 7.302, 18.727], [9.296, 4.522, 20.175], [1.654, 9.531, 15.692], [5.679, 9.544, 20.164], [2.252, 3.018, 23.825], [0.077, 10.284, 17.806], [4.004, 3.344, 22.008], [2.482, 8.458, 14.335], [9.487, 2.124, 19.407], [7.656, 3.257, 19.718], [2.652, 5.835, 15.999], [9.253, 0.578, 23.762], [4.005, 8.592, 22.009], [0.503, 0.612, 21.81], [4.441, 4.485, 17.956], [6.265, 6.022, 16.201], [7.503, 5.871, 21.814], [2.869, 0.635, 15.667], [6.498, 7.708, 17.22], [9.254, 3.02, 23.822], [5.752, 5.83, 23.766], [2.475, 4.406, 20.071], [7.504, 1.875, 23.391], [0.643, 3.648, 19.104], [7.503, 8.592, 22.008], [2.252, 0.576, 23.761], [4.003, 1.871, 23.393], [4.158, 5.563, 19.577], [2.195, 9.771, 20.107], [6.283, 0.606, 14.813], [3.279, 6.62, 14.156], [6.8, 2.373, 13.781], [0.366, 7.833, 16.461], [7.514, 9.843, 17.626], [9.78, 2.095, 15.902], [9.326, 6.445, 19.527], [0.469, 5.761, 18.527], [8.379, 7.524, 18.167], [6.496, 9.156, 14.358], [10.214, 10.16, 15.293], [7.692, 5.789, 14.2], [6.568, 1.685, 19.295], [5.3, 8.935, 16.109], [10.403, 6.389, 12.066], [2.645, 3.382, 15.557], [4.051, 2.135, 19.704], [4.661, 2.725, 12.94], [2.819, 7.051, 19.213]]}, "structure_after_r2SCAN": {"cell_angstrom": [10.5, 10.5, 29.0], "elements": "O O O O O O Si O O O O Si O Si O O O O O O Si Si O O O Si O O Si Si O O Si O O O Si Si O O O Si O Si O Si O O O O O Si Si Si O O Si Si O Si O Si O Si O O O Si O O O Si O Hf Hf O O Hf O Hf Hf O O Hf O O Hf O O O O O Hf Hf Hf O O O O O O Hf O Hf O O O Hf O Hf O Hf Hf Hf O O Hf O O O O O O Hf O O O O O O O O Hf O O O Hf Hf O O Hf Hf O O In In O O Sr In O O In O Sr O O O Sr Sr O O", "tags": "011100101001001010101011100101000010110010110100011001110010010011011101122211221122222221111111222122221222111221111121211112221121122121222111111111111111111111", "positions_angstrom": [[5.513, 0.102, 5.487], [9.797, 0.58, 9.788], [2.324, 5.637, 12.871], [5.988, 7.168, 10.426], [1.048, 9.253, 6.251], [4.401, 6.578, 8.375], [4.34, 3.366, 9.628], [0.268, 1.223, 5.446], [4.298, 1.92, 10.411], [9.171, 1.807, 7.432], [7.974, 6.078, 5.318], [4.205, 1.416, 11.956], [6.774, 4.021, 6.296], [9.333, 6.546, 8.06], [7.676, 1.286, 12.024], [2.059, 8.61, 8.564], [9.839, 8.873, 11.227], [5.366, 3.629, 8.378], [9.402, 6.74, 9.65], [2.837, 3.448, 8.938], [4.998, 7.77, 9.294], [8.251, 4.642, 6.096], [4.74, 4.374, 10.882], [8.09, 6.906, 11.899], [5.184, 0.151, 12.116], [6.03, 10.327, 8.501], [4.247, 4.987, 6.333], [6.574, 0.231, 9.912], [10.263, 1.562, 8.584], [2.395, 8.735, 10.113], [8.074, 7.434, 7.505], [4.642, 2.486, 6.079], [9.298, 1.867, 5.812], [9.106, 3.44, 5.374], [1.634, 10.051, 10.612], [2.879, 0.58, 5.986], [6.693, 0.186, 11.498], [1.498, 6.081, 11.621], [4.71, 0.629, 7.96], [7.489, 8.835, 5.391], [2.804, 1.06, 12.632], [4.408, 0.924, 6.37], [4.755, 4.944, 13.651], [1.358, 1.848, 12.636], [7.22, 0.104, 7.448], [5.36, 4.158, 12.408], [5.75, 8.758, 8.264], [9.016, 5.047, 7.486], [2.831, 7.26, 6.43], [0.163, 0.774, 12.292], [1.932, 7.505, 11.002], [1.318, 0.357, 6.366], [1.547, 7.996, 7.157], [1.507, 3.578, 9.916], [6.963, 4.139, 12.559], [1.377, 5.133, 10.306], [7.268, 7.373, 6.071], [4.265, 6.544, 6.753], [7.19, 9.179, 11.907], [5.257, 3.793, 6.765], [1.049, 0.831, 7.903], [6.641, 7.63, 11.806], [5.643, 7.14, 6.111], [7.098, 10.354, 5.836], [1.579, 2.803, 11.325], [4.011, 8.728, 10.165], [0.276, 7.023, 7.439], [0.074, 10.318, 10.997], [5.891, 7.453, 13.211], [0.223, 3.019, 9.123], [8.124, 0.929, 5.174], [9.489, 7.297, 11.151], [8.418, 3.84, 17.704], [1.413, 1.696, 23.183], [1.414, 6.951, 23.181], [6.666, 2.85, 23.604], [8.271, 3.366, 15.052], [2.528, 6.8, 17.323], [10.167, 8.101, 23.606], [10.164, 9.536, 22.077], [10.028, 8.948, 16.485], [10.102, 9.625, 19.964], [3.158, 8.099, 23.607], [8.413, 6.953, 23.186], [8.413, 0.447, 21.596], [4.913, 0.447, 21.594], [3.164, 4.285, 22.084], [6.664, 8.1, 23.613], [10.164, 5.659, 23.554], [6.72, 4.203, 20.012], [2.521, 1.836, 19.174], [3.425, 8.69, 17.189], [4.623, 8.844, 18.891], [6.846, 3.989, 16.55], [5.382, 0.414, 16.121], [1.518, 3.357, 17.066], [8.417, 3.173, 21.789], [4.914, 5.698, 21.599], [1.417, 5.69, 21.601], [5.753, 2.406, 15.848], [1.415, 3.164, 21.792], [4.913, 6.949, 23.185], [6.661, 0.409, 23.551], [3.162, 9.534, 22.076], [8.647, 7.977, 15.215], [1.414, 8.414, 21.783], [3.166, 5.657, 23.555], [6.665, 4.29, 22.08], [1.128, 2.601, 14.009], [1.319, 0.302, 19.394], [5.152, 0.129, 18.032], [6.663, 9.538, 22.082], [10.167, 4.288, 22.083], [8.232, 10.251, 19.359], [6.106, 7.12, 18.564], [10.134, 4.371, 19.964], [2.3, 9.582, 15.647], [6.581, 9.385, 19.941], [3.162, 2.846, 23.612], [0.962, 10.107, 17.579], [4.914, 3.172, 21.795], [3.096, 8.556, 14.233], [10.337, 1.955, 19.184], [8.505, 3.119, 19.492], [3.35, 5.802, 15.91], [10.162, 0.406, 23.55], [4.914, 8.421, 21.796], [1.413, 0.44, 21.598], [5.289, 4.287, 17.808], [7.059, 5.87, 15.957], [8.412, 5.699, 21.602], [3.527, 0.674, 15.581], [7.285, 7.524, 17.04], [10.164, 2.848, 23.609], [6.662, 5.658, 23.554], [3.34, 4.274, 19.879], [8.414, 1.703, 23.179], [1.482, 3.552, 18.959], [8.413, 8.421, 21.795], [3.162, 0.404, 23.548], [4.913, 1.699, 23.18], [5.008, 5.442, 19.39], [3.081, 9.643, 19.905], [6.877, 0.403, 14.63], [3.748, 6.676, 14.024], [7.159, 2.278, 13.726], [1.104, 7.754, 16.276], [8.342, 9.713, 17.447], [10.293, 2.083, 16.003], [10.096, 6.368, 19.428], [1.264, 5.721, 18.455], [9.128, 7.319, 17.954], [7.081, 8.937, 14.262], [10.856, 10.143, 15.146], [8.61, 5.548, 13.968], [7.438, 1.528, 19.125], [6.024, 8.824, 16.086], [10.434, 6.368, 12.085], [3.242, 3.368, 15.264], [4.9, 2.025, 19.521], [4.917, 2.591, 12.86], [3.686, 6.944, 19.036]]}, "run_times": ["melt and quench of 2 cells with the learned potential PET-MAD, 64 runs (162 atoms): 3,182 to 5,678 s each on 4 vCPUs (AMD EPYC, Intel Xeon).", "r²SCAN relaxation, 128 runs (162 atoms): 132 to 921 s each on 16 vCPUs (AMD EPYC, Intel Xeon).", "HSE06 single point, 4 runs (162 atoms): 503 to 770 s each on 16 vCPUs (AMD EPYC)."]}